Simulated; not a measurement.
{"formula": "VNi5Ga4", "space_group": "P4/mmm", "property": "magnetocrystalline anisotropy and orbital moments", "method": {"name": "r²SCAN with spin–orbit coupling, in the projected form, by second variation, summed by tetrahedra", "program": "dft", "known_error": "On 20 ferromagnetic metals in our tests, given their measured structures and orders, it had the measured easy direction for 16 and the anisotropy constant within a factor of two for 10, but another order can reverse its sign. r²SCAN has no unique form for spins that can tilt. On 60 random magnets with small cells, in the DFT code but with smearing, older PAW data and coarser k-meshes, the spin–orbit part in its multicollinear form, which we trust less, differed from the projected form's by a median of 21%, and had the other sign for 6. In the projected form, second variation came within 10% of self-consistent runs for 56 of the 58 of those that had both."}, "notes": ["The anisotropy is for 0 K, and includes the dipolar energy. We haven't tested the orbital moments against measurements.", "An element's sites are numbered as they come in the structure.", "The remaining notes are on the crystal's structure and ground state.", "r²SCAN can give a metal moments that are too large, or that the real one lacks, and can choose the wrong order."], "values": {"anisotropy_constant_MJ_per_m3": -0.11, "anisotropy_energy_meV_per_magnetic_atom": -0.084, "easy_plane_at_right_angles_to": "c", "direction_is_clear_of_the_k_point_error": true, "field_that_turns_it_out_of_the_plane_T": 1.3, "spin_magnetisation_T": 0.21, "orbital_moments_μB": {"spins along c": {"V": -0.002, "Ni2": 0.027}, "spins along a": {"V": -0.003, "Ni2": 0.019}}}, "structure": {"cell": {"a": 2.806, "c": 15.2}, "sites": [["V", "1a", 0, 0, 0], ["Ni", "1d", 0.5, 0.5, 0.5], ["Ni", "2h", 0.5, 0.5, 0.1052], ["Ni", "2h", 0.5, 0.5, 0.3023], ["Ga", "2g", 0, 0, 0.2021], ["Ga", "2g", 0, 0, 0.4011]], "relaxed_in": "r²SCAN", "starting_structure": "a calculated one from the Alexandria database"}, "ground_state": {"method": "r²SCAN", "program": "dft", "energy_above_hull_meV_per_atom": 53, "magnetic_order": "ferromagnetic"}, "notes_on_the_results": {"notes": ["Spin–orbit coupling is added to the collinear state by second variation. In r²SCAN the spin moments within atomic spheres are V 1.24, Ni2 0.39 μB. The magnetic atoms are taken to be those of V.", "The spins lie in the plane at right angles to c. Along c they cost 0.084 meV per magnetic atom more, so K = −0.112 MJ/m³, to within about 0.014 from the k-points and how they are summed.", "In meV per magnetic atom, the energy along a less that along c is made of −0.0346 from spin–orbit coupling in second variation with smearing, −0.0117 from removing the smearing and −0.0372 from the dipolar fields between the atoms (without a sample's shape). Half the change in each element's spin–orbit energy is V −0.0133, Ni −0.0161, Ga −0.0040. That splits what two elements cause together equally between them, and would add up to the first part if second order were exact.", "Orbital moments are means over a site's atoms, projected on orthogonalised (Löwdin) atomic orbitals, in second variation, and positive where parallel to the atom's spin.", "As a magnet it has no easy axis, and so no magnetic hardness.", "The dipolar part is summed over the spin density of the run without spin–orbit coupling. It leaves out each atom's field on itself, taking an atom to be all the points that lie nearest to it. With touching spheres as the atoms, it would be −0.038 meV per magnetic atom, in place of −0.037.", "In its projected form, r²SCAN sees the spin density only along the direction that is being tested, so a tilt of the spins away from that direction has no exchange field.", "The finest k-mesh has 4,056 points. The directions' energies are summed on it by tetrahedra, which have no smearing but converge more slowly with the k-mesh. The density, the spin and orbital moments and the elements' shares have a Gaussian smearing of 0.1 eV. The PAW data and the cutoff, of 528 eV, are the defaults of the DFT code."]}, "run_times": {"this_property": ["r²SCAN single point (10 atoms, 507 k-points, spin-polarised): 22 s on 4 vCPUs (Intel Xeon).", "NumPy and SciPy, dipolar sum over the spin density: 5 s on 4 vCPUs (Intel Xeon).", "r²SCAN single point with force-theorem magnetic anisotropy, continued from the converged state (10 atoms, 507 k-points, 4,056-point k-mesh for the non-self-consistent bands, spin-polarised): 3.5 min on 4 vCPUs (Intel Xeon).", "Together these used 16 vCPU-minutes."]}}